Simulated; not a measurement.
{"formula": "RbNaPtS2", "space_group": "Cmc2_1", "property": "relaxed structure and formation energy", "method": {"name": "r²SCAN", "program": "our DFT code", "known_error": "On compounds other than oxides and halides in our tests, it missed measured formation enthalpies by 0.06 eV per atom and volumes by 1.6% on average. Its competing phases and elements may have used any of our builds. Put on one zero, their energies agreed within 0.13 meV per atom in nine of ten, but about one magnetic run in fifty ended in another state."}, "notes": ["A learned potential took the relaxation's first steps, and DFT finished it. No distortion of lower symmetry was looked for, except any that an order of spins or orbitals brings, so the crystal may be unstable against one.", "The values with spin–orbit coupling rest on a further run, with no atom moved. All the others leave it out. In our tests on six compounds, our DFT code and VASP differed by 0.01 eV per atom on average in the coupling's effect on the formation energy.", "The hull is built from a list of measured and predicted phases of these elements, in the same method. Most of those were relaxed by a learned potential and then loosely by DFT, which in a few left the potential's cell as it was.", "In our tests the cohesive energies of 22 transition metals missed by 0.4 eV per atom on average, and a compound carries its elements' errors in proportion.", "A label such as S1 counts that element's sites, in the structure's order.", "The formation energy is relative to bcc Rb, bcc Na, fcc Pt and orthorhombic S₈.", "Our list of phases has no other structure of this formula, so none was compared.", "The gap in r²SCAN is typically 20 to 30% too narrow, by our tests."], "structure": {"cell": {"a": 3.626, "b": 11.325, "c": 11.67}, "sites": [["Rb", "4a", 0, 0.1684, 0], ["Na", "4a", 0, 0.4308, 0.2148], ["Pt", "4a", 0, 0.137, 0.3271], ["S", "4a", 0, 0.2761, 0.7262], ["S", "4a", 0, 0.4467, 0.9296]], "relaxed_in": "r²SCAN", "before_relaxation": {"source": "a calculated one, made by putting other elements into a structure from the Materials Project or the Crystallography Open Database and relaxing it with the learned potential PET-OMat", "space_group": "Cmc2_1", "cell": {"a": 3.659, "b": 11.41, "c": 11.854}, "sites": [["Rb", "4a", 0, 0.1689, 0], ["Na", "4a", 0, 0.4263, 0.2191], ["Pt", "4a", 0, 0.135, 0.3251], ["S", "4a", 0, 0.2786, 0.7265], ["S", "4a", 0, 0.447, 0.9264]]}}, "values": {"formation_energy_eV_per_atom": -1.033, "energy_above_hull_meV_per_atom": 32, "cohesive_energy_eV_per_atom": 3.72, "band_gap_eV": 1.48, "gap_is_direct": false, "least_direct_gap_eV": 2.08, "density_g_per_cm3": 5.1, "volume_Å3_per_atom": 23.96, "magnetic_order": "none", "formation_energy_with_spin_orbit_eV_per_atom": -1.022, "band_gap_with_spin_orbit_eV": 1.45, "least_direct_gap_with_spin_orbit_eV": 1.98, "dimensions_of_bonding": 3, "is_polar": true, "nearest_neighbours_Å": {"Pt–S": 2.37, "Na–S": 2.86, "Rb–S": 3.2}, "neighbours": {"Rb": "6 S (2 at 3.20, 3 at 3.26 and 1 at 3.42 Å) [distorted RbS₆ trigonal prism]", "Na": "5 S at 2.86 to 3.33 Å and 2 Pt at 3.23 Å", "Pt": "4 S (2 at 2.37 and 2 at 2.38 Å) [PtS₄ square, angles 80 to 100°]", "S1": "2 Pt at 2.38 Å (100° apart), 3 Na (2 at 2.97 and 1 at 3.32 Å) and 3 Rb (2 at 3.26 and 1 at 3.42 Å)", "S2": "2 Pt at 2.37 Å (100° apart), 2 Na at 2.86 and 3.33 Å and 3 Rb (2 at 3.20 and 1 at 3.26 Å)"}, "shortest_distances_of_other_pairs_Å": {"Rb–Pt": 3.5, "Rb–Rb": 3.63, "Na–Na": 3.63, "Pt–Pt": 3.63, "Rb–Na": 3.89}, "lowest_mixture_of_other_formulas": [{"formula": "Na2PtS2", "space_group": "Cmc2_1", "share_of_atoms": 0.5, "formation_energy_eV_per_atom": -1.032, "structure_is_from": "the Materials Project"}, {"formula": "Rb2PtS2", "space_group": "Immm", "share_of_atoms": 0.5, "formation_energy_eV_per_atom": -1.099, "structure_is_from": "the Materials Project"}], "energy_above_that_mixture_meV_per_atom": 32}, "notes_on_the_results": {"notes": ["Through its 5 S, Na shares edges with 3 Pt, and corners with 8 Na (Na–S–Na 75 to 154°) and 4 Pt. Through its 4 S, Pt shares edges with 3 Na and 2 Pt, and corners with 4 Na. That count leaves out Rb.", "No moments survive from a start with parallel spins.", "The band gap is indirect, from a point near k = (0.48, 0, 0) to a point near k = (0.26, 0.47, 0). The least direct gap lies at a point near k = (0.2, 0.39, 0.08). Here k is in the reciprocal axes of the conventional cell."]}, "run_times": {"relaxation_and_ground_state": ["The learned potential PET-MAD, first guess at the structure, which DFT may not use (10 atoms): 10 s on 4 vCPUs (Intel Xeon).", "Our DFT code, r²SCAN single point, 3 runs (10 atoms): from 10 s (24 k-points) to 23 s (180 k-points) on 4 vCPUs (Intel Xeon), summing to 52 s.", "Our DFT code, r²SCAN relaxation (10 atoms, 48 k-points, 5 steps): 17 s on 4 vCPUs (Intel Xeon).", "Our DFT code, r²SCAN single point with band energies, 3 runs (10 atoms, 48 k-points): from 13 s (bands at 17 k-points) to 28 s (bands at 68 k-points) on 4 vCPUs (Intel Xeon), summing to 68 s.", "Our DFT code, r²SCAN+SOC single point with band energies (10 atoms, 24 k-points, bands at 14 k-points): 5 s on 16 vCPUs (AMD EPYC).", "Together these used 11 vCPU-minutes."]}}